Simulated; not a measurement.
{"formula": "ScMnCoP2", "space_group": "I-4m2", "property": "magnetic ground state among collinear orders", "method": {"name": "r²SCAN", "program": "dft", "known_error": "On metals of V to Ni other than oxides and halides in our tests, it told rightly whether a magnet has a net moment or is an antiferromagnet in 82 of 96, made strong magnets' net moments 14% too large on average, and gave moments to 13 of 22 that have no magnetic order. Its competing phases and elements may have used any of our builds. Put on one zero, their energies agreed within 0.13 meV per atom in nine of ten, but about one magnetic run in fifty ended in another state."}, "notes": ["r²SCAN puts the magnetic metals Cr, Fe and Co too low in energy beside many of their compounds, so one that has been made can seem unstable, most of all where that element is among its competing phases."], "values": {"magnetic_order": "none", "kind_of_order_is_decided_in_this_method": true, "net_moment_μB_per_formula_unit": 0.0}, "structure": {"cell": {"a": 3.74, "c": 9.142}, "sites": [["Sc", "2a", 0, 0, 0], ["Mn", "2c", 0, 0.5, 0.25], ["Co", "2d", 0, 0.5, 0.75], ["P", "4e", 0, 0, 0.3735]], "relaxed_in": "r²SCAN", "starting_structure": "a calculated one from the Alexandria database"}, "ground_state": {"method": "r²SCAN", "program": "dft", "energy_above_hull_meV_per_atom": 159}, "notes_on_the_results": {"notes": ["No lower state came from starting with parallel or opposed spins. The first, coarse run had moments, which died in the relaxation."]}}